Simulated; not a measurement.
{"formula": "K2AgAsBr6", "space_group": "R-3", "property": "orbital make-up of the electronic states", "method": {"name": "r²SCAN+rVV10, with Löwdin's projections of the states", "program": "our DFT code", "known_error": "In our tests on 61 crystals, our DFT code and VASP agreed within 0.05 eV on a centre and 1 point on a share nine times in ten, but another choice of orbitals often changes a share by 10 to 60% of itself, and typically moves a centre by 0.1 eV, or by 0.3 for an early metal's d and 0.7 for a metal's p."}, "notes": ["Our DFT code projects the states on free atoms' orbitals, made orthogonal by Löwdin's method, and our own script averages over energy, so counts and shares are approximate.", "A shell's centre is the mean energy of the middle 80% of its filled states, over all its element's atoms, and its marks are the means around their 10% and 90% points. Its count includes its share of the bonds, so a formally empty shell has one too.", "Energies are from the valence-band top, and states are counted down to −12 eV, or −17 for K 3p, As 4s, As 4p and Br 4p. A shell may have gaps between its marks, so its centre is a mean and needn't be a level. Weight in a distant band can pull a mark far out, and the centre too.", "The shares of the highest filled and the lowest empty state are means over any states that are degenerate with them. Those within 0.3 eV can differ, since a flatter band nearby can outweigh that state.", "The rest of the states lies in shells that aren't named, such as most elements' outer s, or in no orbital, as between the atoms. Most metals' empty p shells aren't projected on, so their neighbours' counts and shares take in part of that weight.", "These states are calculated without spin–orbit coupling, which would split Br 4p.", "The remaining notes are on the crystal's structure and ground state.", "r²SCAN+rVV10 puts Cu's and Ag's filled d levels too high, so such a compound's gap is typically 1 to 2 eV too narrow, and can close."], "values": {"filled_shells": {"K 3p": {"electrons_per_atom": 6.0, "centre_eV": -13.26, "lower_mark_eV": -13.3, "upper_mark_eV": -13.2}, "Ag 4d": {"electrons_per_atom": 9.9, "centre_eV": -3.01, "lower_mark_eV": -4.1, "upper_mark_eV": -1.4}, "As 4s": {"electrons_per_atom": 2.0, "centre_eV": -10.18, "lower_mark_eV": -15.0, "upper_mark_eV": -1.6}, "As 4p": {"electrons_per_atom": 2.4, "centre_eV": null, "lower_mark_eV": null, "upper_mark_eV": -2.2}, "Br 4p": {"electrons_per_atom": 5.5, "centre_eV": -2.49, "lower_mark_eV": -4.6, "upper_mark_eV": -1.3}}, "shares_within_0.3_eV_of_the_valence_band_top_percent": {"Br 4p": 65, "Ag 4d": 22, "As 4s": 10, "As 4p": 1, "the rest": 2}, "shares_within_0.3_eV_of_the_conduction_band_bottom_percent": {"As 4p": 48, "Br 4p": 19, "the rest": 32}, "shares_of_the_highest_filled_state_percent": {"Br 4p": 65, "Ag 4d": 23, "As 4s": 11, "the rest": 1}, "shares_of_the_lowest_empty_state_percent": {"As 4p": 49, "Br 4p": 16, "the rest": 35}}, "structure": {"cell": {"a": 7.643, "c": 17.87}, "sites": [["K", "6c", 0, 0, 0.2491], ["Ag", "3a", 0, 0, 0], ["As", "3b", 0, 0, 0.5], ["Br", "18f", 0.0133, 0.4352, 0.2505]], "relaxed_in": "r²SCAN+rVV10", "starting_structure": "a calculated one from the Alexandria database"}, "ground_state": {"method": "r²SCAN+rVV10", "program": "our DFT code", "energy_above_hull_meV_per_atom": 15, "magnetic_order": "none"}, "notes_on_the_results": {"notes": ["Part of As 4p lies far down, among the s bands, which pull its lower mark down to −12.6 eV, and can pull its centre too, which comes out at −5.20 eV, so neither is given as a value.", "The highest energy at which K 3p holds most of the states is −13.18 eV, and the next band begins 2.30 eV above that.", "The remaining notes are on the crystal's structure and ground state.", "The crystal's relaxation began in space group R3 with 10 atoms in the primitive cell, and ended within 0.03 Å of the higher symmetry of space group R-3."]}, "run_times": {"this_property": ["Our DFT code, r²SCAN+rVV10 single point with density of states (10 atoms, 4×4×4 k-mesh, 9×9×9 k-mesh for the density of states): 35 s on 16 vCPUs (Intel Xeon)."]}}